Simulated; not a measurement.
{"formula": "Cs4Ni3O6", "space_group": "P-1", "property": "refractive index and optical absorption", "method": {"name": "r²SCAN+U by independent particles, moved to HSE06's gap, without excitons, local fields, phonons or spin–orbit coupling", "program": "dft", "known_error": "We have no test on magnets, and in our tests on 54 other crystals with direct gaps over 1.2 eV, it missed the refractive index measured below the gap by 3% on average."}, "notes": ["The onsets share the error of HSE06's gap. In our tests on 44 magnetic insulators of 3d metals, HSE06 missed the measured gap, mostly an edge of absorption, by 0.7 eV on average, and was usually too wide.", "Coordinates of k are in the reciprocal axes of the conventional cell.", "The remaining notes are on the crystal's structure and ground state.", "In our tests on oxides, the gap in r²SCAN with a U missed measured ones by 0.5 eV on average, and was about as often too wide as too narrow.", "r²SCAN+U can choose the wrong magnetic order, or give one to a crystal that really has none.", "With a U, an order of the d orbitals can distort a crystal far more than it really does."], "caution": "Some of these results are doubtful; see the notes after them.", "structure": {"cell": {"a": 6.01, "b": 6.039, "c": 7.956, "alpha": 88.97, "beta": 89.71, "gamma": 64.97}, "sites": [["Cs", "2i", 0.3181, 0.3176, 0.3763], ["Cs", "2i", 0.3384, 0.3444, 0.888], ["Ni", "1a", 0, 0, 0], ["Ni", "2i", 0.0242, 0.0302, 0.6695], ["O", "2i", 0.1381, 0.7514, 0.1625], ["O", "2i", 0.1849, 0.8094, 0.498], ["O", "2i", 0.2355, 0.8671, 0.8332]], "relaxed_in": "r²SCAN+U (U = 2.4 eV on Ni)", "starting_structure": "a calculated one, made by putting other elements into a structure from the Materials Project or the Crystallography Open Database and relaxing it with the learned potential PET-OMat"}, "values": {"refractive_index_at_long_wavelengths": 1.98, "electronic_permittivity": 3.93, "refractive_index_at_589_nm": 2.24, "refractive_index_at_589_nm_by_polarisation": {"at 31° from a": 1.82, "at 55° from b": 2.05, "at 13° from c": 2.74}, "birefringence_at_long_wavelengths": 0.422, "birefringence_at_589_nm": 0.917, "abbe_number": null, "onset_of_direct_absorption_at_1_per_μm_eV": 2.15, "onset_above_band_gap_eV": 0.13, "onset_of_direct_absorption_at_10_per_μm_eV": 2.45, "direct_absorption_at_589_nm_per_μm": 0, "efficiency_of_an_ideal_solar_cell_0.5_μm_thick_by_direct_absorption_percent": 15.6}, "ground_state": {"method": "r²SCAN+U", "program": "dft", "energy_above_hull_meV_per_atom": 0, "magnetic_order": "ferromagnetic"}, "notes_on_the_results": {"notes": ["Every transition is moved up by 1.25 eV, which makes the least direct gap 2.15 eV, as in HSE06. The band gap in HSE06 is 2.03 eV, and without phonons nothing is absorbed between the two.", "The transition across r²SCAN+U's least direct gap, at the zone-boundary point k = (0, 0, 0.5), is weak: its Kane energy 2|p|²/m is 0.04 eV, as a mean over polarisations. The first transition at that point whose mean Kane energy is 1 eV or more lies 2.43 eV higher.", "Some polarisation reaches 1 per μm at 2.15 eV, and each has done so by 2.68 eV. But they don't all reach it at once until 3.09 eV.", "Up to 9 eV, the mean ε₂, smoothed by 0.1 eV, has 7 peaks, of which the lowest in energy and the most prominent are 2.3 at 2.5 eV, 2.5 at 4.7 eV, 4.1 at 5.7 eV and 2.8 at 8.0 eV.", "The mean index doesn't rise from 656 nm to 486, where it is 2.12 and 0.93, so it has no Abbe number.", "Sunlight (AM1.5G) offers 14.0 mA/cm² above the band gap of 2.03 eV, of which a film 500 nm thick on a mirror, with no reflection at its front, absorbs 9.9 by direct transitions. With only the radiative loss of a perfect absorber with that gap, a film's efficiency would be 15.6%. That is as uncertain as the absorption near the edge.", "The shift exceeds the gap that it corrects, so the strength of the absorption near the edge is uncertain. Where that absorption is strong, the index is uncertain too, even at long wavelengths. In a magnet one shift for all transitions is crude, and those within an ion's own shell, which colour many such crystals, are missing.", "The remaining notes are on the crystal's structure and ground state.", "The crystal's relaxation moved far from the starting structure.", "The crystal's relaxation began in space group C2/m with 13 atoms in the primitive cell, and didn't keep that symmetry."]}, "run_times": {"this_property": ["HSE06 single point with band energies (13 atoms, 32 k-points, bands at 5 k-points, spin-polarised): 51 s on 16 vCPUs (AMD EPYC).", "r²SCAN+U single point with independent-particle optics (13 atoms, 144 k-points, 72-point k-mesh for the optics, 130 bands, k·p interpolation between the k-points, spin-polarised): 4.7 min on 16 vCPUs (Intel Xeon).", "r²SCAN+U single point with independent-particle optics (13 atoms, 144 k-points, 1 k-point for the optics, 34 empty bands, spin-polarised): 3.0 min on 16 vCPUs (Intel Xeon).", "Together these used 2.3 vCPU-hours."]}}